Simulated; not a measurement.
{"formula": "AgBi(SeO4)2", "space_group": "I-4", "property": "orbital make-up of the electronic states", "method": {"name": "r²SCAN, with Löwdin's projections of the states", "program": "our DFT code", "known_error": "In our tests on 61 crystals, our DFT code and VASP agreed within 0.05 eV on a centre and 1 point on a share nine times in ten, but another choice of orbitals often changes a share by 10 to 60% of itself, and typically moves a centre by 0.1 eV, or by 0.3 for an early metal's d and 0.7 for a metal's p."}, "notes": ["Our DFT code projects the states on free atoms' orbitals, made orthogonal by Löwdin's method, and our own script averages over energy, so counts and shares are approximate.", "A shell's centre is the mean energy of the middle 80% of its filled states, over all its element's atoms, and its marks are the means around their 10% and 90% points. Its count includes its share of the bonds, so a formally empty shell has one too.", "What a shell has below the lowest energy that is counted, as in the 2s bands of N, O and F, is left out, so its count can be short.", "Energies are from the valence-band top, and states are counted down to −12 eV, or −17 for Bi 6s. A shell may have gaps between its marks, so its centre is a mean and needn't be a level. Weight in a distant band can pull a mark far out, and the centre too.", "The shares of the highest filled and the lowest empty state are means over any states that are degenerate with them. Those within 0.3 eV can differ, since a flatter band nearby can outweigh that state.", "The rest of the states lies in shells that aren't named, such as most elements' outer s, or in no orbital, as between the atoms. Most metals' empty p shells aren't projected on, so their neighbours' counts and shares take in part of that weight.", "These states are calculated without spin–orbit coupling, which would split Bi 6p and Se 4p.", "The remaining notes are on the crystal's structure and ground state.", "r²SCAN puts Cu's and Ag's filled d levels too high, so such a compound's gap is typically 0.8 to 1.5 eV too narrow, and can close.", "With spin–orbit coupling a gap in r²SCAN is usually too narrow, so it needn't be nearer the real one than the gap without."], "values": {"filled_shells": {"Ag 4d": {"electrons_per_atom": 9.9, "centre_eV": -0.81, "lower_mark_eV": -2.8, "upper_mark_eV": -0.2}, "Bi 6s": {"electrons_per_atom": 1.9, "centre_eV": -9.3, "lower_mark_eV": -12.0, "upper_mark_eV": -2.4}, "Bi 6p": {"electrons_per_atom": 1.2, "centre_eV": -5.5, "lower_mark_eV": -9.1, "upper_mark_eV": -2.7}, "Se 4p": {"electrons_per_atom": 1.4, "centre_eV": -6.74, "lower_mark_eV": -7.5, "upper_mark_eV": -4.4}, "O 2p": {"electrons_per_atom": 4.9, "centre_eV": -3.64, "lower_mark_eV": -7.4, "upper_mark_eV": -1.6}}, "shares_within_0.3_eV_of_the_valence_band_top_percent": {"Ag 4d": 72, "O 2p": 25, "the rest": 2}, "shares_within_0.3_eV_of_the_conduction_band_bottom_percent": {"Bi 6p": 35, "O 2p": 29, "Se 4p": 2, "Ag 4d": 1, "the rest": 33}, "shares_of_the_highest_filled_state_percent": {"Ag 4d": 69, "O 2p": 29, "the rest": 2}, "shares_of_the_lowest_empty_state_percent": {"Bi 6p": 34, "O 2p": 28, "Se 4p": 3, "the rest": 36}}, "structure": {"cell": {"a": 5.12, "c": 11.748}, "sites": [["Ag", "2a", 0, 0, 0], ["Bi", "2c", 0, 0.5, 0.25], ["Se", "2b", 0, 0, 0.5], ["Se", "2d", 0, 0.5, 0.75], ["O", "8g", 0.1276, 0.2372, 0.4216], ["O", "8g", 0.1349, 0.7391, 0.8247]], "relaxed_in": "r²SCAN", "starting_structure": "a calculated one, made by putting other elements into a structure from the Materials Project or the Crystallography Open Database and relaxing it with the learned potential PET-OMat"}, "ground_state": {"method": "r²SCAN", "program": "our DFT code", "energy_above_hull_meV_per_atom": 0, "magnetic_order": "none"}, "run_times": {"this_property": ["Our DFT code, r²SCAN single point with density of states (12 atoms, 6×6×6 k-mesh, 12×12×12 k-mesh for the density of states): 23 s on 16 vCPUs (AMD EPYC)."]}}